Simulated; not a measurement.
{"formula": "Ag3VF8", "space_group": "C222", "property": "phonon spectrum", "method": {"name": "harmonic phonons by finite displacements in r²SCAN", "program": "Our DFT code for the forces and phonopy 4.13 for the interpolation, with our own scripts for the force constants and sums", "known_error": "In our tests of r²SCAN, 11 of 136 crystals with a measured structure had an imaginary mode, and in 7 crystals whose lowest mode was at 20i to 73i cm⁻¹, VASP's lay within 9 cm⁻¹ of it."}, "notes": ["The force constants are from frozen waves at 6 distinct wavevectors, on a superlattice that is at least 10 Å across.", "The zone's boundary is listed only where a wave doubles the cell.", "The forces are those of its calculated ferrimagnetic order at 0 K.", "The dispersion's lines are in the reciprocal axes of the conventional cell, and run from Γ up to the wave that doubles the primitive cell. A point with * is interpolated, which is least sure for the lowest branches, and can make a real mode imaginary. Without the LO–TO splitting, its longitudinal modes may be too low at ζ = 0, and any interpolated point is less sure.", "A negative frequency is an imaginary one.", "Wavevectors q are in the reciprocal axes of the conventional cell. After ≡ comes the shortest equivalent one.", "The remaining notes are on the crystal's structure and ground state.", "r²SCAN can choose the wrong magnetic order, or give one to a crystal that really has none."], "caution": "Some of these results are doubtful; see the notes after them.", "values": {"has_imaginary_modes": true, "most_imaginary_frequency_cm-1": -69, "most_imaginary_at": "q = (1/2, 1/2, 1/2)", "highest_frequency_cm-1": 656, "optical_frequencies_at_gamma_cm-1": [-39, 21, 36, 52, 55, 74, 75, 77, 77, 81, 125, 127, 132, 136, 146, 148, 202, 204, 239, 257, 297, 299, 300, 315, 330, 344, 399, 441, 448, 529, 557, 603, 653], "frequencies_at_zone_boundary_cm-1": {"q = (1/2, 1/2, 1/2)": [-69, -14, 12, 27, 32, 42, 50, 63, 63, 69, 80, 92, 102, 107, 111, 113, 136, 149, 155, 185, 226, 255, 276, 278, 291, 302, 304, 335, 341, 399, 406, 477, 506, 578, 629, 649], "q = (1, 0, 1/2) ≡ (0, 1, 1/2)": [-65, 6, 14, 24, 26, 34, 45, 53, 54, 67, 80, 93, 99, 102, 128, 128, 138, 148, 156, 186, 243, 245, 268, 288, 291, 292, 321, 332, 336, 402, 408, 469, 534, 607, 608, 650], "q = (0, 0, 1/2)": [-40, -12, 6, 16, 25, 29, 52, 57, 70, 73, 87, 89, 100, 103, 106, 118, 131, 142, 149, 194, 248, 255, 255, 291, 298, 299, 316, 326, 342, 402, 422, 450, 543, 557, 605, 656], "q = (1, 0, 0) ≡ (0, 1, 0)": [-40, -21, 21, 22, 33, 35, 36, 55, 62, 72, 73, 83, 86, 93, 125, 128, 141, 148, 161, 194, 216, 226, 261, 297, 298, 302, 308, 336, 343, 408, 422, 470, 516, 598, 609, 647], "q = (1/2, 1/2, 0)": [-26, -26, 19, 27, 32, 33, 38, 51, 64, 69, 88, 97, 98, 105, 111, 133, 139, 159, 159, 195, 218, 243, 278, 283, 296, 300, 303, 331, 340, 406, 430, 477, 484, 577, 627, 653]}, "dispersion_cm-1": {"(ζ, 0, 0)": {"ζ = 0": [-39, 0, 0, 0, 21, 37, 52, 55, 74, 75, 77, 77, 81, 125, 127, 132, 136, 146, 148, 202, 204, 239, 257, 297, 299, 300, 315, 330, 344, 399, 441, 448, 529, 557, 603, 653], "ζ = 1/3*": [-46, -18, 17, 19, 31, 33, 49, 54, 60, 65, 87, 91, 95, 116, 121, 122, 143, 155, 157, 199, 211, 246, 268, 295, 297, 301, 303, 331, 341, 403, 436, 468, 493, 569, 635, 641], "ζ = 1/2*": [-43, -20, 20, 25, 25, 34, 47, 55, 59, 63, 89, 99, 104, 106, 117, 120, 144, 155, 161, 197, 216, 243, 278, 284, 294, 301, 303, 331, 341, 406, 429, 478, 484, 580, 627, 651], "ζ = 1": [-40, -21, 21, 22, 33, 35, 36, 55, 62, 72, 73, 83, 86, 93, 125, 128, 141, 148, 161, 194, 216, 226, 261, 297, 298, 302, 308, 336, 343, 408, 422, 470, 516, 598, 609, 647]}, "(0, ζ, 0)": {"ζ = 0": [-39, 0, 0, 0, 21, 37, 52, 55, 74, 75, 77, 77, 81, 125, 127, 132, 136, 146, 148, 202, 204, 239, 257, 297, 299, 300, 315, 330, 344, 399, 441, 448, 529, 557, 603, 653], "ζ = 1/2*": [-38, -11, -8, 14, 28, 33, 42, 54, 62, 64, 73, 81, 86, 117, 127, 132, 136, 148, 158, 198, 215, 226, 259, 298, 299, 301, 311, 335, 343, 401, 430, 464, 519, 580, 606, 650], "ζ = 1": [-40, -21, 21, 22, 33, 35, 36, 55, 62, 72, 73, 83, 86, 93, 125, 128, 141, 148, 161, 194, 216, 226, 261, 297, 298, 302, 308, 336, 343, 408, 422, 470, 516, 598, 609, 647]}, "(0, 0, ζ)": {"ζ = 0": [-39, 0, 0, 0, 21, 37, 52, 55, 74, 75, 77, 77, 81, 125, 127, 132, 136, 146, 148, 202, 204, 239, 257, 297, 299, 300, 315, 330, 344, 399, 441, 448, 529, 557, 603, 653], "ζ = 1/4*": [-24, -7, 10, 23, 23, 32, 53, 53, 70, 74, 75, 83, 91, 115, 118, 126, 132, 145, 148, 197, 231, 243, 256, 296, 298, 300, 315, 328, 342, 401, 434, 449, 534, 557, 604, 655], "ζ = 1/2": [-40, -12, 6, 16, 25, 29, 52, 57, 70, 73, 87, 89, 100, 103, 106, 118, 131, 142, 149, 194, 248, 255, 255, 291, 298, 299, 316, 326, 342, 402, 422, 450, 543, 557, 605, 656]}}, "density_of_states": {"bin_width_cm-1": 40, "percent_of_modes": [11, 12, 12, 11, 3, 3, 5, 11, 6, 0, 5, 3, 2, 1, 3, 3, 2], "percent_imaginary": 5.4}, "mean_frequency_cm-1": null, "zero_point_energy_meV_per_atom": null, "vibrational_entropy_J_per_K_mol_atoms": null, "isochoric_heat_capacity_J_per_K_mol_atoms": null}, "structure": {"cell": {"a": 5.492, "b": 10.96, "c": 7.077}, "sites": [["Ag", "2a", 0, 0, 0], ["Ag", "4k", 0.25, 0.25, 0.7611], ["V", "2d", 0, 0, 0.5], ["F", "4g", 0, 0.1918, 0], ["F", "4h", 0, 0.1671, 0.5], ["F", "8l", 0.2275, 0.012, 0.682]], "relaxed_in": "r²SCAN", "starting_structure": "a calculated one from the Alexandria database"}, "ground_state": {"method": "r²SCAN", "program": "our DFT code", "energy_above_hull_meV_per_atom": 83, "magnetic_order": "ferrimagnetic", "kind_of_order_is_decided_in_this_method": false}, "notes_on_the_results": {"notes": ["With so small a gap the electrons are smeared by 0.15 eV, as a metal's are, which can put some of them across it.", "The band gap in r²SCAN is too small for Born charges, so the LO–TO splitting is left out near Γ, and the top of each band of modes may be too low. So may the highest frequency, and any gap between the bands may be too wide or not be real.", "There are imaginary modes at 6 of the 6 wavevectors that were calculated. The lowest calculated mode is 69i cm⁻¹ at q = (1/2, 1/2, 1/2). It has 61% of its kinetic energy on F and 38% on Ag. F moves furthest. So the crystal would distort at 0 K, unless zero-point motion prevents it. Heat can make such a structure stable, which harmonic phonons can't show.", "The sums over the modes don't count as values, since they need every mode to be real. With every imaginary mode, which is 5.4% of all, taken as a real one of the same size, the sums over the zone give a mean frequency of 220 cm⁻¹, a zero-point energy of 40.8 meV per atom, and at 298 K an entropy of 36.6 and a heat capacity of 21.9 J/(K·mol of atoms). The lowest gap in the spectrum runs from 163 to 184 cm⁻¹.", "The remaining notes are on the crystal's structure and ground state.", "The magnetic order is undecided, since the lowest states are too close to rank with confidence.", "The gap depends on the order: in r²SCAN and on the same k-points, another state, with opposed spins and no net moment, has a gap that is 0.06 eV wider.", "In r²SCAN, a gap as narrow as this crystal's is often half the real one, or less."]}, "run_times": {"this_property": ["Our DFT code, r²SCAN single point, 92 runs (spin-polarised): from 34 s (12 atoms, 256 k-points) to 3.9 min (24 atoms, 128 k-points) on 16 vCPUs, summing to 2.9 h.", "phonopy, phonon spectrum and thermal properties from given force constants (12 atoms): 2 s on 4 vCPUs (Intel Xeon).", "phonopy, phonon density of states from given force constants (12 atoms): 2 s on 4 vCPUs (Intel Xeon).", "phonopy, phonon dispersion from given force constants (12 atoms): 1 s on 4 vCPUs (Intel Xeon).", "Together these used 46 vCPU-hours."]}}